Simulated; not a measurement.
{"formula": "Ba4La3F17", "space_group": "P1", "property": "electric field gradients and quadrupole couplings", "method": {"name": "r²SCAN", "program": "dft", "known_error": "In our tests on 74 crystals, 83 quadrupole couplings of various elements lay typically 10% from the measured ones, and within 25% four times in five, though small ones can be far off."}, "notes": ["The gradients are for atoms at rest. Vzz is the tensor's principal value of largest size. A coupling is the size of eQVzz/h, for the isotope's tabulated quadrupole moment Q (Stone, IAEA, INDC(NDS)-0833, 2021). A site's number counts its element's sites in the structure's order.", "The remaining notes are on the crystal's structure and ground state.", "The gap of a halide in r²SCAN is typically 25 to 35% too narrow, by our tests."], "caution": "Some of these results are doubtful; see the notes after them.", "values": {"sites": {"Ba1": {"Vzz_1e21_V_per_m2": 2.32, "asymmetry": 0.89, "isotope": "137Ba", "quadrupole_coupling_size_MHz": 13.2, "highest_NQR_line_MHz": 7.45}, "Ba2": {"Vzz_1e21_V_per_m2": 7.7, "asymmetry": 0.55, "isotope": "137Ba", "quadrupole_coupling_size_MHz": 43.9, "highest_NQR_line_MHz": 23.0}, "Ba3": {"Vzz_1e21_V_per_m2": 8.62, "asymmetry": 0.15, "isotope": "137Ba", "quadrupole_coupling_size_MHz": 49.2, "highest_NQR_line_MHz": 24.7}, "Ba4": {"Vzz_1e21_V_per_m2": 3.97, "asymmetry": 0.73, "isotope": "137Ba", "quadrupole_coupling_size_MHz": 22.6, "highest_NQR_line_MHz": 12.3}, "Ba5": {"Vzz_1e21_V_per_m2": 7.54, "asymmetry": 0.26, "isotope": "137Ba", "quadrupole_coupling_size_MHz": 43.0, "highest_NQR_line_MHz": 21.7}, "Ba6": {"Vzz_1e21_V_per_m2": 6.45, "asymmetry": 0.65, "isotope": "137Ba", "quadrupole_coupling_size_MHz": 36.8, "highest_NQR_line_MHz": 19.7}, "Ba7": {"Vzz_1e21_V_per_m2": 7.56, "asymmetry": 0.05, "isotope": "137Ba", "quadrupole_coupling_size_MHz": 43.1, "highest_NQR_line_MHz": 21.6}, "Ba8": {"Vzz_1e21_V_per_m2": 7.24, "asymmetry": 0.57, "isotope": "137Ba", "quadrupole_coupling_size_MHz": 41.3, "highest_NQR_line_MHz": 21.7}, "La1": {"Vzz_1e21_V_per_m2": 14.9, "asymmetry": 0.16, "Vzz_axis": "at 60° to its shortest bond (to F)", "isotope": "139La", "quadrupole_coupling_size_MHz": 74.3, "highest_NQR_line_MHz": 15.9}, "La2": {"Vzz_1e21_V_per_m2": 14.3, "asymmetry": 0.26, "Vzz_axis": "at 63° to its shortest bond (to F)", "isotope": "139La", "quadrupole_coupling_size_MHz": 71.0, "highest_NQR_line_MHz": 15.1}, "La3": {"Vzz_1e21_V_per_m2": 8.99, "asymmetry": 0.39, "Vzz_axis": "towards a neighbouring F", "isotope": "139La", "quadrupole_coupling_size_MHz": 44.8, "highest_NQR_line_MHz": 9.45}, "La4": {"Vzz_1e21_V_per_m2": 11.5, "asymmetry": 0.25, "Vzz_axis": "at 59° to its shortest bond (to F)", "isotope": "139La", "quadrupole_coupling_size_MHz": 57.5, "highest_NQR_line_MHz": 12.2}, "La5": {"Vzz_1e21_V_per_m2": 14.8, "asymmetry": 0.37, "Vzz_axis": "at 60° to its shortest bond (to F)", "isotope": "139La", "quadrupole_coupling_size_MHz": 73.6, "highest_NQR_line_MHz": 15.5}, "La6": {"Vzz_1e21_V_per_m2": 11.0, "asymmetry": 0.04, "Vzz_axis": "towards a neighbouring F", "isotope": "139La", "quadrupole_coupling_size_MHz": 54.6, "highest_NQR_line_MHz": 11.7}, "F1": {"Vzz_1e21_V_per_m2": -1.51, "asymmetry": 0.33}, "F2": {"Vzz_1e21_V_per_m2": -1.54, "asymmetry": 0.39}, "F3": {"Vzz_1e21_V_per_m2": 1.24, "asymmetry": 0.42}, "F4": {"Vzz_1e21_V_per_m2": 1.5, "asymmetry": 0.53}, "F5": {"Vzz_1e21_V_per_m2": 1.61, "asymmetry": 0.57}, "F6": {"Vzz_1e21_V_per_m2": 1.6, "asymmetry": 0.94}, "F7": {"Vzz_1e21_V_per_m2": -1.75, "asymmetry": 0.15}, "F8": {"Vzz_1e21_V_per_m2": 1.22, "asymmetry": 0.96}, "F9": {"Vzz_1e21_V_per_m2": 1.19, "asymmetry": 0.91}, "F10": {"Vzz_1e21_V_per_m2": 1.7, "asymmetry": 0.89}, "F11": {"Vzz_1e21_V_per_m2": -1.07, "asymmetry": 0.81}, "F12": {"Vzz_1e21_V_per_m2": -1.43, "asymmetry": 0.29}, "F13": {"Vzz_1e21_V_per_m2": 1.16, "asymmetry": 0.64}, "F14": {"Vzz_1e21_V_per_m2": 1.85, "asymmetry": 0.78}, "F15": {"Vzz_1e21_V_per_m2": 1.47, "asymmetry": 0.41}, "F16": {"Vzz_1e21_V_per_m2": -0.98, "asymmetry": 0.81}, "F17": {"Vzz_1e21_V_per_m2": 1.65, "asymmetry": 0.87}, "F18": {"Vzz_1e21_V_per_m2": -0.87, "asymmetry": 0.62}, "F19": {"Vzz_1e21_V_per_m2": 1.45, "asymmetry": 0.7}, "F20": {"Vzz_1e21_V_per_m2": -1.66, "asymmetry": 0.82}, "F21": {"Vzz_1e21_V_per_m2": -0.6, "asymmetry": 0.41}, "F22": {"Vzz_1e21_V_per_m2": -0.57, "asymmetry": 0.39}, "F23": {"Vzz_1e21_V_per_m2": 1.32, "asymmetry": 0.68}, "F24": {"Vzz_1e21_V_per_m2": 1.66, "asymmetry": 0.72}, "F25": {"Vzz_1e21_V_per_m2": 0.8, "asymmetry": 0.09}, "F26": {"Vzz_1e21_V_per_m2": -1.19, "asymmetry": 0.91}, "F27": {"Vzz_1e21_V_per_m2": 1.14, "asymmetry": 0.59}, "F28": {"Vzz_1e21_V_per_m2": -1.03, "asymmetry": 0.71}, "F29": {"Vzz_1e21_V_per_m2": -0.78, "asymmetry": 0.56}, "F30": {"Vzz_1e21_V_per_m2": -1.25, "asymmetry": 0.93}, "F31": {"Vzz_1e21_V_per_m2": 0.54, "asymmetry": 0.99}, "F32": {"Vzz_1e21_V_per_m2": 1.5, "asymmetry": 0.75}, "F33": {"Vzz_1e21_V_per_m2": 1.75, "asymmetry": 0.65}, "F34": {"Vzz_1e21_V_per_m2": -0.62, "asymmetry": 0.4}}}, "structure": {"cell": {"a": 9.575, "b": 9.58, "c": 9.618, "alpha": 73.19, "beta": 72.69, "gamma": 72.92}, "sites": [["Ba", "1a", 0, 0, 0], ["Ba", "1a", 0.0385, 0.6337, 0.7905], ["Ba", "1a", 0.4296, 0.8388, 0.6953], ["Ba", "1a", 0.4717, 0.473, 0.4725], ["Ba", "1a", 0.6248, 0.7884, 0.0478], ["Ba", "1a", 0.6755, 0.4254, 0.8497], ["Ba", "1a", 0.7802, 0.0441, 0.6344], ["Ba", "1a", 0.8422, 0.6804, 0.425], ["La", "1a", 0.1157, 0.2763, 0.5822], ["La", "1a", 0.1969, 0.8938, 0.3498], ["La", "1a", 0.2624, 0.5638, 0.1227], ["La", "1a", 0.3387, 0.2129, 0.9074], ["La", "1a", 0.5791, 0.1249, 0.2713], ["La", "1a", 0.9097, 0.3534, 0.1942], ["F", "1a", 0.0092, 0.5758, 0.116], ["F", "1a", 0.0648, 0.2899, 0.9604], ["F", "1a", 0.0849, 0.7787, 0.2252], ["F", "1a", 0.1178, 0.0472, 0.5296], ["F", "1a", 0.1815, 0.4914, 0.3946], ["F", "1a", 0.1888, 0.762, 0.9057], ["F", "1a", 0.2053, 0.3045, 0.1642], ["F", "1a", 0.2261, 0.0891, 0.7778], ["F", "1a", 0.2441, 0.3903, 0.6911], ["F", "1a", 0.2735, 0.992, 0.0828], ["F", "1a", 0.2805, 0.7198, 0.5664], ["F", "1a", 0.3502, 0.4618, 0.9009], ["F", "1a", 0.3792, 0.6889, 0.2481], ["F", "1a", 0.3842, 0.199, 0.4781], ["F", "1a", 0.4348, 0.9413, 0.3254], ["F", "1a", 0.4749, 0.6575, 0.9536], ["F", "1a", 0.4844, 0.3915, 0.19], ["F", "1a", 0.518, -0.0018, 0.8255], ["F", "1a", 0.541, 0.149, 0.03], ["F", "1a", 0.5613, 0.2816, 0.7122], ["F", "1a", 0.5984, 0.5975, 0.5995], ["F", "1a", 0.6526, 0.9442, 0.4826], ["F", "1a", 0.6977, 0.2483, 0.3842], ["F", "1a", 0.7101, 0.566, 0.2821], ["F", "1a", 0.7242, 0.748, 0.7438], ["F", "1a", 0.7579, 0.9072, 0.1907], ["F", "1a", 0.7814, 0.2275, 0.0888], ["F", "1a", 0.8076, 0.5287, 0.9924], ["F", "1a", 0.8703, 0.8792, 0.8751], ["F", "1a", 0.8996, 0.1917, 0.7596], ["F", "1a", 0.9351, 0.4864, 0.6631], ["F", "1a", 0.9318, 0.3595, 0.4335], ["F", "1a", 0.9867, 0.0822, 0.2741], ["F", "1a", 0.9857, 0.8138, 0.5294]], "relaxed_in": "r²SCAN", "starting_structure": "a guess, made by putting other elements into another crystal's structure, and relaxing or resizing it with learned potentials"}, "ground_state": {"method": "r²SCAN", "program": "dft", "energy_above_hull_meV_per_atom": 0, "magnetic_order": "none"}, "notes_on_the_results": {"notes": ["Where the asymmetry is near 1, Vzz's sign and axis say little."]}, "run_times": {"this_property": ["r²SCAN single point with electric field gradients (48 atoms, 60 k-points): 1.8 min on 16 vCPUs (Intel Xeon)."]}}